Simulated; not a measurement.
{"formula": "LiBaYS3", "space_group": "Cmcm", "property": "band gap", "method": {"name": "HSE06, without phonons or spin–orbit coupling, but for the values that name the coupling", "program": "dft", "known_error": "In our tests on 150 semiconductors to which it gave 1 to 4 eV, HSE06 missed the measured gap by 0.3 eV on average, and was up to about 1 eV too narrow in ionic ones."}, "notes": ["Coordinates of k are in the reciprocal axes of the conventional cell."], "structure": {"cell": {"a": 4.094, "b": 13.51, "c": 10.293}, "sites": [["Li", "4c", 0, 0.4708, 0.25], ["Ba", "4c", 0, 0.7448, 0.25], ["Y", "4a", 0, 0, 0], ["S", "4c", 0, 0.066, 0.25], ["S", "8f", 0, 0.3699, 0.0611]], "relaxed_in": "r²SCAN", "starting_structure": "a calculated one, made by putting other elements into a structure from the Materials Project or the Crystallography Open Database and relaxing it with the learned potential PET-OMat"}, "values": {"band_gap_eV": 2.77, "gap_type": "indirect", "valence_top_at": "Γ", "conduction_bottom_at": "zone-boundary point k = (0, 1, 0)", "least_direct_gap_eV": 2.94, "least_direct_gap_at": "zone-boundary point k = (0, 1, 0)", "band_gap_with_spin_orbit_eV": 2.74}, "ground_state": {"method": "r²SCAN", "program": "dft", "energy_above_hull_meV_per_atom": 0, "band_gap_eV": 2.25, "magnetic_order": "none"}, "notes_on_the_results": {"notes": ["The gap with spin–orbit coupling is HSE06's, less the 0.03 eV that the coupling takes from the gap in r²SCAN on this structure."]}, "run_times": {"this_property": ["HSE06 single point with band energies (12 atoms, 48 k-points, bands at 1 k-point): 20 s on 16 vCPUs (Intel Xeon).", "r²SCAN+SOC single point with band energies (12 atoms, 48 k-points, with a search for the band edges over many further k-points): 10 s on 16 vCPUs (AMD EPYC).", "Together these used 8.0 vCPU-minutes.", "Of these, the runs added for a study of the band edges with spin–orbit coupling (methods run: r²SCAN+SOC) used 2.7 vCPU-minutes.", "A calculation may also rest on runs that weren't added for it."]}}